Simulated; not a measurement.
{"formula": "ErCu4Al8", "space_group": "I4/mmm", "property": "dilute substitutional solute", "of": {"solute": "Mn"}, "method": {"name": "r²SCAN supercell, relaxed in a fixed cell and corrected for its strain", "program": "our DFT code", "known_error": "In pure non-magnetic metals, plain r²SCAN missed 22 measured heats of solution by 0.13 eV on average and up to 0.5, 32 changes of volume by 0.6 Å³ and up to 3.8, with transition metals' the worst, and 18 bindings with a vacancy by 0.07 eV and up to 0.2, and all three heats at saturation were 0.3 to 0.7 eV too high; no compound was checked."}, "notes": ["One atom of Mn took the place of one of Cu or Al or Er in a supercell of 52 atoms that repeats every 10.1 Å, and the atoms were relaxed in the fixed cell. Each of four unlike sites was calculated.", "No site between the atoms was calculated. Each cell was relaxed again after the Mn had been pushed 0.3 Å off its place, so that no symmetry could hold it. That gained no more than 0.02 eV. A lower form may still have been missed. Zero-point motion and the entropy of vibrations are left out. The 4f electrons of Er are held in the core, so their moments are left out, and their number can't change.", "An element's sites are numbered in the order in which the structure lists them.", "The remaining notes are on the crystal's structure and ground state.", "Er is calculated as trivalent, with its 4f electrons held in the core, so their moment and levels are left out. Its PAW file is pslibrary's, regenerated with an added f projector that was set by agreement with VASP."], "structure": {"cell": {"a": 8.725, "c": 5.078}, "sites": [["Er", "2a", 0, 0, 0], ["Cu", "8f", 0.25, 0.25, 0.25], ["Al", "8i", 0.348, 0, 0], ["Al", "8j", 0.2815, 0.5, 0]], "relaxed_in": "r²SCAN", "starting_structure": "a calculated one from the Materials Project"}, "values": {"replaces": "Cu", "heat_of_solution_from_its_element_eV": -0.74, "chemical_potential_of_the_replaced_atom_for_that_heat_from_its_element_eV": -0.63, "heat_of_solution_at_saturation_eV": 0.06, "change_of_volume_Å3_per_solute_atom": 0.9, "solute_moment_μB": 2.3}, "ground_state": {"method": "r²SCAN", "program": "our DFT code", "energy_above_hull_meV_per_atom": 0, "magnetic_order_without_4f_moments": "none"}, "notes_on_the_results": {"notes": ["Its heat of solution on Cu is −0.74 eV, counted from antiferromagnetic δ-Mn (space group Im-3m, lower in r²SCAN than its usual form), so dissolving it gives off heat. That is for the growth of the host that favours the solute most, with a chemical potential, counted from the element at 0 K, of −0.63 eV for Cu, in equilibrium with elemental Al and solid ErAl₃ from the Materials Project. The heat would be −0.34 eV on Al1, −0.29 eV on Al2 and 0.77 eV on Er, in the growth that favours each. So those differences needn't be site preferences. The Mn prefers the site of Cu to that of Al1 by 0.46 eV where the host is grown poorest in Cu or Er, and the site of Cu to that of Al1 by 0.33 eV where it is poorest in Al. At saturation the heat on Cu is 0.06 eV, with chemical potentials, counted from the elements at 0 K, of −0.73 eV for Mn and −0.56 eV for Cu, in equilibrium with solid ErAl₃ from the Materials Project, solid ErCu₅Al₇ (structure by analogy) and solid Mn₃Al₁₀ from the Materials Project. That heat depends on how stable solid ErCu₅Al₇ really is, for which only a predicted structure was used. The higher the heat at saturation, the less dissolves.", "With the Mn on Cu, relaxing moves the nearest atoms: 2 Cu by 0.04 Å outwards; 8 Al by 0.04 Å inwards on average. The Mn stays on the site, and as nearest neighbours has 8 Al at 2.51 to 2.61 Å and 2 Cu at 2.58 Å. By the cell's stress and the host's bulk modulus, each atom of Mn would swell the crystal by 0.9 Å³, or 6% of a mean atom's volume. The Mn has a moment of 2.28 μB. A real solute's may fluctuate or be screened, which this calculation can't show, and its size and heat depend on it. The cell has a net moment of 1.82 μB, along the solute's.", "On Al1 the Mn would change the volume by −1.5 Å³, has a moment of 3.50 μB, and has 9 Al at 2.56 to 3.07 Å, 4 Cu at 2.73 Å and 1 Er at 3.12 Å. On Al2 it would change the volume by −1.3 Å³, has a moment of 3.36 μB, and has 4 Cu at 2.58 Å and 6 Al at 2.65 to 2.68 Å. On Er it would change the volume by −4.9 Å³, has a moment of 4.21 μB, and has 12 Al at 2.95 to 3.16 Å and 8 Cu at 3.35 Å."]}, "run_times": {"this_property": ["Choice of a supercell: 2 s on 16 vCPUs (AMD EPYC).", "Our DFT code, r²SCAN single point, 11 runs: from 9 s (13 atoms, 768 k-points) to 7.0 min (52 atoms, 192 k-points, spin-polarised) on 16 vCPUs, summing to 20 min.", "Our DFT code, r²SCAN relaxation in a fixed cell, 16 runs (52 atoms, 3×3×3 k-mesh): from 17 s (4 steps) to 3.8 min (spin-polarised, 5 steps) on 16 vCPUs, summing to 20 min.", "Together these used 11 vCPU-hours.", "Its runs, timed or not, include those on the perfect crystal, but not any shared ones behind its elements' energies and its competing phases."]}}